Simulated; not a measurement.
{"formula": "FeAl5", "space_group": "Pmma", "property": "altermagnetism and spin splitting", "method": {"name": "r²SCAN", "program": "dft", "known_error": "Its classing of a given order agreed with a second analysis for all 137 antiferromagnets in our tests, so it is as sure as the calculated order and structure."}, "notes": ["The remaining notes are on the crystal's structure and ground state.", "r²SCAN puts the magnetic metals Cr, Fe and Co too low in energy beside many of their compounds, so one that has been made can seem unstable, most of all where that element is among its competing phases.", "r²SCAN can give a metal moments that are too large, or that the real one lacks, and can choose the wrong order."], "caution": "The crystal's structure or ground state is in some doubt; see the notes after the results.", "structure": {"cell": {"a": 8.212, "b": 3.192, "c": 6.895}, "sites": [["Fe", "2e", 0.25, 0, 0.1886], ["Al", "2a", 0, 0, 0], ["Al", "2e", 0.25, 0, 0.5506], ["Al", "2f", 0.25, 0.5, 0.9035], ["Al", "4j", 0.0465, 0.5, 0.3143]], "relaxed_in": "r²SCAN", "starting_structure": "a calculated one from the Alexandria database"}, "values": {"is_altermagnet": false, "largest_spin_moment_within_a_sphere_μB": 1.01}, "ground_state": {"method": "r²SCAN", "program": "dft", "energy_above_hull_meV_per_atom": 84, "magnetic_order": "antiferromagnetic"}, "notes_on_the_results": {"notes": ["In the calculated order, spins are parallel out to 3.19 Å, and opposed in all of the Fe–Fe pairs at 4.86 Å and in all at 5.81 Å. The real crystal's pattern can be another.", "It isn't an altermagnet, since an inversion takes one spin's atoms to the other's, which makes the two spins' bands the same at every k-point. None of the orders that were searched is one.", "The remaining notes are on the crystal's structure and ground state.", "Another structure of this formula, one from Alexandria in space group I4/mcm, lies 31 meV per atom below the crystal."]}}